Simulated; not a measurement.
{"material": "amorphous Si₀.₈B₀.₂O₁.₉ on 4H-SiC", "family": "amorphous insulators on GaN and silicon carbide", "design": {"channel": "4H-SiC", "host": "Si", "guest": "B", "share": 0.2, "nitrogen": 0}, "what": "one cell of amorphous Si₀.₈B₀.₂O₁.₉", "formula": "B8O76Si32", "method": "Quenched from the melt with the learned potential PET-MAD, which also gave the vibrations, and relaxed with its cell in r²SCAN (our DFT code). The gap with vibrations is from one snapshot, so its difference from the gap at rest is noisy. A gap is at Γ. It passes over one filled level for every 20 anions, and up to as many empty ones that are spread over fewer than ten atoms. The optical permittivity is from r²SCAN in VASP.", "check_against_measurements": {"summary": "Barriers for holes were compared with 18 photoemission values from three groups, mostly of simple oxides on GaN. A change of insulator within one group's values was 0.63 eV off, against 1.03 eV for predicting no change, but among the metal oxides alone it was hardly better than predicting no change. Barriers for electrons failed the same check (1.6 eV off, no better than no change), and oxynitrides, the interface's own dipole and the other properties are unchecked.", "properties": {"barrier for holes": {"bar": "missed, with an error in a change of 0.63 eV, where 0.5 was allowed and predicting no change gives 1.03", "least_change_taken_as_resolved": "0.65 eV"}}, "failed": {"barrier for electrons": "an error in a change of 1.63 eV, against a bar of 0.50 and 1.60 for predicting no change"}}, "known_limit": "Against 12 measured cases on GaN and SiC, ten of this method's conduction edges were within about 0.8 eV, as often high as low. MgO's was about 3 eV too low, and that of an oxide of Al and Ti 1.5 eV too high. So a change in the barrier for electrons between insulators was no better than predicting none.", "caveats": ["By our own rule, a cell is partly crystallised if its cations' strongest Bragg peak is over half a perfect crystal's. Glassy ones have 0.15 to 0.4 of it, and some lie between.", "The hybrid's gaps of these glasses can miss those of real films by about 2 eV either way. Silica's is 9.9 eV against a measured 8.9 (Afanas'ev and Stesmans, 2000), and MgO's barriers on GaN are 2.3 eV for holes and 0.1 for electrons, against a measured 1.2 and 2.8 (Supardan and colleagues, 2019)."], "quench_ps": 14.1, "partly_crystallised": false, "density_g_cm3": 2.119, "optical_permittivity_zz": 2.115, "gap_ev": {"r2scan": 6.425, "hse06": 7.514, "dielectric_dependent_pbe0": 10.587, "dielectric_dependent_pbe0_with_vibrations": 10.153}, "cations": {"B": {"anions_around": 2.875, "median_bond_angstrom": 1.367}, "Si": {"anions_around": 4.0, "median_bond_angstrom": 1.616}}, "largest_force_left_ev_angstrom": 0.032, "structure_from_learned_potential": {"lattice_angstrom": [[11.989, 0.0, 0.0], [0.0, 11.989, 0.0], [0.0, 0.0, 11.989]], "sites_fractional": [["O", 0.5416, 0.7412, 0.0103], ["O", 0.1741, 0.4439, 0.8442], ["O", 0.652, 0.8123, 0.8304], ["O", 0.1765, 0.5186, 0.54], ["Si", 0.0781, 0.4354, 0.5798], ["O", 0.4861, 0.2805, 0.7039], ["O", 0.4677, 0.1175, 0.851], ["Si", 0.9608, 0.8925, 0.0552], ["Si", 0.059, 0.5109, 0.8206], ["Si", 0.6946, 0.9007, 0.7358], ["O", 0.9732, 0.059, 0.8131], ["B", 0.658, 0.5849, 0.7245], ["Si", 0.2587, 0.7845, 0.2329], ["O", 0.6514, 0.0237, 0.7755], ["Si", 0.634, 0.8247, 0.4893], ["O", 0.8947, 0.4029, 0.2928], ["Si", 0.8746, 0.4547, 0.4159], ["Si", 0.7047, 0.5464, 0.9545], ["Si", 0.1993, 0.3195, 0.8918], ["Si", 0.9616, 0.4328, 0.1805], ["O", 0.0725, 0.6427, 0.8453], ["O", 0.9323, 0.7956, 0.3591], ["O", 0.1973, 0.3275, 0.0253], ["O", 0.5215, 0.7569, 0.4614], ["Si", 0.0623, 0.8156, 0.3862], ["Si", 0.1216, 0.7497, 0.7783], ["O", 0.4061, 0.2832, 0.4917], ["O", 0.9358, 0.5591, 0.1447], ["O", 0.9223, 0.3473, 0.0832], ["O", 0.6191, 0.2963, 0.0975], ["O", 0.2812, 0.9802, 0.9422], ["B", 0.0449, 0.2237, 0.5974], ["O", 0.762, 0.4034, 0.4701], ["O", 0.2306, 0.7978, 0.8392], ["O", 0.0309, 0.8486, 0.7708], ["O", 0.2574, 0.6521, 0.2023], ["Si", 0.3151, 0.9029, 0.8366], ["Si", 0.216, 0.9565, 0.0577], ["O", 0.0243, 0.4872, 0.6927], ["O", 0.2404, 0.0641, 0.5361], ["O", 0.8039, 0.0352, 0.3471], ["O", 0.1054, 0.2306, 0.853], ["O", 0.8716, 0.5883, 0.4107], ["O", 0.7848, 0.6889, 0.2368], ["O", 0.232, 0.2665, 0.2282], ["Si", 0.5878, 0.0661, 0.8874], ["O", 0.6887, 0.276, 0.3135], ["O", 0.7054, 0.9331, 0.225], ["O", 0.1068, 0.7065, 0.4507], ["O", 0.6447, 0.8611, 0.6183], ["O", 0.0941, 0.4263, 0.1967], ["O", 0.3484, 0.8072, 0.331], ["Si", 0.8833, 0.3699, 0.9561], ["Si", 0.9327, 0.9306, 0.8119], ["O", 0.5222, 0.3149, 0.924], ["O", 0.542, 0.4049, 0.4126], ["Si", 0.8304, 0.7064, 0.3636], ["O", 0.0795, 0.9285, 0.459], ["O", 0.8941, 0.9035, 0.9385], ["O", 0.3185, 0.2803, 0.8461], ["O", 0.4373, 0.8478, 0.8467], ["B", 0.4527, 0.1686, 0.2665], ["Si", 0.2084, 0.3732, 0.1509], ["O", 0.7043, 0.5788, 0.8225], ["B", 0.5142, 0.6341, 0.04], ["O", 0.6375, 0.94, 0.4178], ["O", 0.1346, 0.8232, 0.2722], ["O", 0.9162, 0.9845, 0.1441], ["O", 0.159, 0.7065, 0.6576], ["O", 0.9793, 0.4222, 0.4911], ["O", 0.6152, 0.2381, 0.5257], ["O", 0.8893, 0.2551, 0.8856], ["O", 0.4501, 0.0941, 0.5944], ["O", 0.3191, 0.6824, 0.5083], ["Si", 0.6567, 0.2142, 0.199], ["Si", 0.4473, 0.2502, 0.8298], ["Si", 0.1277, 0.0549, 0.4636], ["Si", 0.3908, 0.7848, 0.4574], ["O", 0.9671, 0.2303, 0.6813], ["O", 0.3752, 0.8951, 0.5322], ["B", 0.3294, 0.5778, 0.1537], ["Si", 0.551, 0.8369, 0.918], ["O", 0.4458, 0.2798, 0.2966], ["B", 0.4577, 0.3275, 0.3993], ["O", 0.1498, 0.0948, 0.3371], ["Si", 0.2362, 0.1334, 0.2422], ["O", 0.1237, 0.3076, 0.5904], ["O", 0.3636, 0.099, 0.2743], ["O", 0.5798, 0.5469, 0.0056], ["B", 0.5994, 0.2622, 0.9907], ["Si", 0.807, 0.0261, 0.2082], ["O", 0.2855, 0.8618, 0.1255], ["Si", 0.8571, 0.6653, 0.1247], ["O", 0.0399, 0.1362, 0.5258], ["O", 0.7581, 0.4223, 0.9583], ["O", 0.0911, 0.9121, 0.0317], ["O", 0.6512, 0.1664, 0.952], ["O", 0.4239, 0.6179, 0.1053], ["O", 0.7779, 0.6386, 0.0189], ["O", 0.206, 0.0718, 0.1264], ["Si", 0.983, 0.1928, 0.8098], ["O", 0.763, 0.1418, 0.1568], ["O", 0.5509, 0.1306, 0.224], ["O", 0.9378, 0.769, 0.1005], ["Si", 0.1918, 0.6529, 0.5396], ["Si", 0.3456, 0.0078, 0.5976], ["B", 0.7105, 0.9657, 0.3368], ["O", 0.7377, 0.7511, 0.4478], ["O", 0.3066, 0.4661, 0.1549], ["O", 0.5742, 0.9601, 0.9708], ["Si", 0.4904, 0.2231, 0.5814], ["O", 0.6173, 0.5905, 0.6316], ["O", 0.8288, 0.9073, 0.7296], ["O", 0.3081, 0.9757, 0.7235], ["O", 0.9626, 0.4642, 0.9016], ["Si", 0.6555, 0.3314, 0.4324]]}, "structure_after_r2scan": {"lattice_angstrom": [[12.141, -0.252, 0.255], [-0.252, 11.853, -0.366], [0.255, -0.366, 12.006]], "sites_fractional": [["O", 0.4972, 0.7337, 0.9957], ["O", 0.1717, 0.4295, 0.8462], ["O", 0.6302, 0.8038, 0.8283], ["O", 0.1862, 0.5061, 0.5226], ["Si", 0.0821, 0.4258, 0.5617], ["O", 0.4944, 0.2834, 0.7249], ["O", 0.4648, 0.1129, 0.8557], ["Si", 0.9561, 0.8966, 0.0527], ["Si", 0.0646, 0.4969, 0.8143], ["Si", 0.6842, 0.8929, 0.7402], ["O", 0.968, 0.0433, 0.8008], ["B", 0.717, 0.6044, 0.7227], ["Si", 0.2724, 0.7916, 0.2193], ["O", 0.654, 0.0192, 0.7907], ["Si", 0.6348, 0.8379, 0.4891], ["O", 0.8805, 0.4229, 0.2908], ["Si", 0.8743, 0.4648, 0.4217], ["Si", 0.7196, 0.5478, 0.9397], ["Si", 0.1954, 0.3097, 0.8987], ["Si", 0.9533, 0.4426, 0.1781], ["O", 0.08, 0.6325, 0.8352], ["O", 0.9456, 0.7924, 0.3635], ["O", 0.1923, 0.3254, 0.0323], ["O", 0.5261, 0.7679, 0.4445], ["Si", 0.0761, 0.7979, 0.3824], ["Si", 0.1172, 0.7413, 0.7647], ["O", 0.4122, 0.2898, 0.5193], ["O", 0.9463, 0.5703, 0.1409], ["O", 0.9068, 0.3565, 0.0795], ["O", 0.6171, 0.3088, 0.1119], ["O", 0.2738, 0.99, 0.9418], ["B", 0.0461, 0.209, 0.5974], ["O", 0.767, 0.4079, 0.4837], ["O", 0.2139, 0.8087, 0.8297], ["O", 0.017, 0.8254, 0.7537], ["O", 0.293, 0.6665, 0.1665], ["Si", 0.3045, 0.9116, 0.8307], ["Si", 0.2095, 0.9632, 0.0582], ["O", 0.0392, 0.471, 0.6847], ["O", 0.2528, 0.0684, 0.5325], ["O", 0.8087, 0.0582, 0.3437], ["O", 0.1023, 0.214, 0.8624], ["O", 0.8685, 0.5996, 0.4339], ["O", 0.7895, 0.6792, 0.2519], ["O", 0.2146, 0.2743, 0.2414], ["Si", 0.5779, 0.0632, 0.8972], ["O", 0.6851, 0.2835, 0.3227], ["O", 0.7081, 0.9388, 0.2326], ["O", 0.1106, 0.6853, 0.4387], ["O", 0.6299, 0.8674, 0.6216], ["O", 0.0804, 0.426, 0.1989], ["O", 0.3566, 0.8184, 0.32], ["Si", 0.8772, 0.3646, 0.9504], ["Si", 0.9259, 0.9121, 0.8044], ["O", 0.5101, 0.3128, 0.9484], ["O", 0.548, 0.4122, 0.4374], ["Si", 0.8357, 0.7106, 0.3755], ["O", 0.1089, 0.9087, 0.4612], ["O", 0.8973, 0.891, 0.9344], ["O", 0.3155, 0.2708, 0.8542], ["O", 0.4214, 0.8521, 0.8353], ["B", 0.4421, 0.1818, 0.2752], ["Si", 0.1967, 0.3742, 0.1602], ["O", 0.7634, 0.5874, 0.816], ["B", 0.5069, 0.6203, 0.0067], ["O", 0.6496, 0.9584, 0.431], ["O", 0.1452, 0.803, 0.2649], ["O", 0.9101, 0.0022, 0.1318], ["O", 0.167, 0.699, 0.6441], ["O", 0.9828, 0.4294, 0.4788], ["O", 0.6181, 0.2447, 0.5371], ["O", 0.886, 0.2399, 0.8887], ["O", 0.4547, 0.0967, 0.6011], ["O", 0.323, 0.6799, 0.4826], ["Si", 0.6498, 0.2234, 0.2059], ["Si", 0.4446, 0.2468, 0.8455], ["Si", 0.139, 0.0428, 0.4699], ["Si", 0.3958, 0.7894, 0.4426], ["O", 0.9796, 0.2296, 0.6905], ["O", 0.376, 0.8944, 0.531], ["B", 0.3406, 0.5674, 0.1365], ["Si", 0.5245, 0.8329, 0.9117], ["O", 0.4364, 0.2909, 0.3214], ["B", 0.4598, 0.3356, 0.4254], ["O", 0.1462, 0.0914, 0.3473], ["Si", 0.2248, 0.1407, 0.2491], ["O", 0.1144, 0.2942, 0.5582], ["O", 0.3512, 0.1118, 0.2696], ["O", 0.5892, 0.5614, 0.9507], ["B", 0.5891, 0.2663, 0.0077], ["Si", 0.8032, 0.0396, 0.2054], ["O", 0.2854, 0.8802, 0.1222], ["Si", 0.8574, 0.666, 0.1335], ["O", 0.0436, 0.1036, 0.5467], ["O", 0.7557, 0.4176, 0.9439], ["O", 0.0877, 0.9087, 0.0342], ["O", 0.6372, 0.1679, 0.9668], ["O", 0.4349, 0.5593, 0.0708], ["O", 0.7758, 0.63, 0.0338], ["O", 0.1918, 0.0799, 0.131], ["Si", 0.9827, 0.1789, 0.812], ["O", 0.7513, 0.1479, 0.157], ["O", 0.5395, 0.143, 0.2304], ["O", 0.9239, 0.7814, 0.1101], ["Si", 0.1986, 0.6428, 0.5224], ["Si", 0.3473, 0.0112, 0.5974], ["B", 0.7181, 0.9809, 0.3438], ["O", 0.7437, 0.772, 0.4519], ["O", 0.2943, 0.4688, 0.1728], ["O", 0.5519, 0.9562, 0.9746], ["Si", 0.4956, 0.2283, 0.5978], ["O", 0.6776, 0.6194, 0.6337], ["O", 0.8167, 0.8855, 0.7332], ["O", 0.3013, 0.9839, 0.7216], ["O", 0.9621, 0.454, 0.8924], ["Si", 0.6576, 0.3384, 0.4467]]}, "run_times": ["r²SCAN and HSE06 on the channel's crystal in our DFT code (8 atoms): 8 s on 16 vCPUs (Intel Xeon).", "melt, quench and vibrations of the glass with PET-MAD, 6 runs (116 atoms): 1,017 to 2,958 s each on 4 vCPUs (AMD EPYC, Intel Xeon).", "r²SCAN relaxation of the glass in our DFT code, 6 runs (116 atoms): 87 to 425 s each on 16 vCPUs (AMD EPYC, Intel Xeon).", "levels of the glass in our DFT code, once with HSE06 and twice with dielectric-dependent PBE0, 6 runs (116 atoms): 215 to 599 s each on 16 vCPUs (AMD EPYC, Intel Xeon).", "melt and quench of the insulator on the channel with PET-MAD, 10 runs (296 atoms): 900 to 2,930 s each on 16 vCPUs (AMD EPYC, Intel Xeon).", "r²SCAN relaxation of the stack in our DFT code, 10 runs (392 atoms): 201 to 431 s each on 16 vCPUs (Intel Xeon)."]}